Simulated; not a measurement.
{"formula": "BaSb2B4O12", "space_group": "C2/c", "property": "vacancy", "of": {"defect": "Sb vacancy", "charge": 0}, "method": {"name": "r²SCAN supercell, relaxed in a fixed cell", "program": "dft", "known_error": "In 25 pure metals the vacancy's energy was 0.3 eV from the measured one on average and up to 1.1 eV off, and five vacancies other than O's in compounds with a gap were 0.2 to 1.1 eV too low; no alloy or metallic compound was checked, and of magnetic compounds only two oxides, whose O vacancies were 0.3 and 0.9 eV too high."}, "notes": ["Only the neutral defect was calculated, though in a crystal with a gap a charged one may cost less.", "An element's sites are numbered in the order in which the structure lists them.", "The values leave out spin–orbit coupling.", "The remaining notes are on the crystal's structure and ground state.", "The gap in r²SCAN is typically 20 to 30% too narrow, by our tests."], "values": {"formation_energy_with_its_atom_put_in_its_element_eV": null, "element_as": null, "change_of_net_moment_muB": null}, "structure": {"cell": {"a": 6.982, "b": 11.857, "c": 11.108, "beta": 102.64}, "sites": [["Ba", "4e", 0, 0.5339, 0.25], ["Sb", "4c", 0.25, 0.25, 0], ["Sb", "4e", 0, 0.1924, 0.25], ["B", "8f", 0.1175, 0.0273, 0.8915], ["B", "8f", 0.1482, 0.1719, 0.6203], ["O", "8f", 0.0279, 0.2617, 0.5872], ["O", "8f", 0.0768, 0.0621, 0.6232], ["O", "8f", 0.1531, 0.3186, 0.3423], ["O", "8f", 0.1627, 0.0768, 0.3543], ["O", "8f", 0.1939, 0.1824, 0.1486], ["O", "8f", 0.2255, 0.4049, 0.0624]], "relaxed_in": "r²SCAN", "starting_structure": "a measured one from the Crystallography Open Database"}, "ground_state": {"method": "r²SCAN", "program": "dft", "energy_above_hull_meV_per_atom": 0, "magnetic_order": "none"}, "notes_on_the_results": {"notes": ["Its energy isn't settled. One Ba lies 7.7 Å away, about as far as the supercell reaches, yet its bond to one O, which is 4.5 Å from the defect, goes from 3.25 to 3.64 Å. So the distortion may be that of the defect and its copies together, and a lone one's may differ. In a supercell of 114 atoms that repeats every 11.9 Å, the calculation gave 11.56 eV for the vacancy on Sb2, against rhombohedral Sb (space group R-3m). The cell's net moment changed by 1.00 μB. A lone vacancy's energy in this crystal may be very different, so nothing here counts as a value. A learned potential (PET-OMat) gave DFT its first guess. Nine further starting structures for DFT, on one of the sites, had a new bond or two between the vacancy's anions, or one anion moved into the empty site. Those gave no clearly lower form."]}, "run_times": {"this_property": ["The learned potential PET-OMat, relaxations of a supercell with a vacancy (113 atoms, 2 defect positions): 4.8 min on 16 vCPUs (AMD EPYC).", "r²SCAN relaxation in a fixed cell, 25 runs (4 k-points): from 25 s (113 atoms, 8 steps) to 4.0 min (113 atoms, spin-polarised, 26 steps) on 16 vCPUs (AMD EPYC), summing to 31 min.", "r²SCAN single point, 28 runs: from 14 s (38 atoms, 48 k-points) to 1.8 min (113 atoms, 16 k-points, spin-polarised) on 16 vCPUs (AMD EPYC), summing to 18 min.", "r²SCAN single point (38 atoms, 12 k-points): 16 s on 4 vCPUs (Intel Xeon).", "Together these used 15 vCPU-hours.", "Its runs, timed or not, include those on the perfect crystal, but not any shared ones behind its element's energy."]}}